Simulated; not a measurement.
{"series": "Knocking O, kicked with any ligands of its own, off hydroxylated monoclinic HfO₂(001), with 7.6 bridging OH per nm², along the normal, after a modification (added HCl)", "what_changes": "the coverage, and with it the site", "about": "These values are gathered from the members' own records, and the series may have further members that aren't given here. A pair of members is compared in the methods that have both. The methods disagree on it if two put it in opposite orders, each by more than any stated margin, and it's otherwise too close to tell if one is within that margin. Signs are counted likewise. A percentage is null where the mean size is within the margin. Agreement between methods doesn't show that they're right.", "quantities": [{"quantity": "the least kick that takes it off, in eV", "methods_and_checks": ["Molecular dynamics in r²SCAN in VASP, on few k-points, with each threshold found to within 3%. Where surfaces are compared, each has one site, chosen for its few bonds to the host, and beside a foreign atom if any is. It needn't be the easiest site. A group's atoms all get the same velocity, and the threshold for a recoil of just one of them could be quite different. A sample was searched again in other functionals. Three thresholds in r²SCAN were checked against electron-beam damage. A threshold's largest part is the energy to free an atom, which was checked by 24 elements' cohesive energies, without zero-point or spin–orbit terms. In r²SCAN those are a mean of 0.36 eV (6%) off, and the differences between elements 0.51 eV (25%), of which 94% have the right sign. The three thresholds meet the marks that were set beforehand, and those differences miss theirs, of 20%. Neither check has a surface of this sort, so it's unchecked."], "members": [{"member": "none: OH from atom 112, with 2 bonds to Hf", "r²SCAN": 7.63}, {"member": "6 in the cell, or 5.7 per nm²: H₂O from atom 72, with 1 bond to Hf", "note": "Its own record lists doubts.", "r²SCAN": 1.91}]}, {"quantity": "the frozen removal energy, in eV", "methods_and_checks": ["In VASP, on few k-points. The energy to take the kicked atoms far away with every atom frozen, theirs and the slab's, as single points on the r²SCAN structure. The slab and the free atoms are each neutral, and each the lowest that a few starting spins led to. The other methods start from r²SCAN's electronic states, and only rVV10 has long-range dispersion. Nothing relaxes, so it's more than a desorption energy. It can't be measured."], "members": [{"member": "none: OH from atom 112, with 2 bonds to Hf", "r²SCAN": 6.11, "r²SCAN+rVV10": 6.23, "PBEsol": 6.39, "RPBE": 5.45, "HSE06": 5.96}, {"member": "6 in the cell, or 5.7 per nm²: H₂O from atom 72, with 1 bond to Hf", "note": "Its own record lists doubts.", "r²SCAN": 2.01, "r²SCAN+rVV10": 2.18, "PBEsol": 1.96, "RPBE": 1.23, "HSE06": 1.81}], "agreement": {"margin": 0.1, "all methods": {"on_each_member's_sign": {"agree": 2, "disagree": 0}, "on_each_pair's_order": {"agree": 1, "disagree": 0}}, "r²SCAN+rVV10 against r²SCAN": {"on_each_member's_sign": {"agree": 2, "disagree": 0}, "on_each_pair's_order": {"agree": 1, "disagree": 0}, "mean_difference": 0.145, "mean_absolute_difference_as_percent_of_the_mean_size": 3.6, "mean_absolute_difference_in_changes_between_members_as_percent_of_their_mean_size": 1.2}, "PBEsol against r²SCAN": {"on_each_member's_sign": {"agree": 2, "disagree": 0}, "on_each_pair's_order": {"agree": 1, "disagree": 0}, "mean_difference": 0.115, "mean_absolute_difference_as_percent_of_the_mean_size": 4.1, "mean_absolute_difference_in_changes_between_members_as_percent_of_their_mean_size": 8.0}, "RPBE against r²SCAN": {"on_each_member's_sign": {"agree": 2, "disagree": 0}, "on_each_pair's_order": {"agree": 1, "disagree": 0}, "mean_difference": -0.72, "mean_absolute_difference_as_percent_of_the_mean_size": 17.7, "mean_absolute_difference_in_changes_between_members_as_percent_of_their_mean_size": 2.9}, "HSE06 against r²SCAN": {"on_each_member's_sign": {"agree": 2, "disagree": 0}, "on_each_pair's_order": {"agree": 1, "disagree": 0}, "mean_difference": -0.175, "mean_absolute_difference_as_percent_of_the_mean_size": 4.3, "mean_absolute_difference_in_changes_between_members_as_percent_of_their_mean_size": 1.2}}}]}